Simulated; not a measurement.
{"formula": "EuCu3Mn4O12", "space_group": "Im-3", "property": "relaxed structure and formation energy", "method": {"name": "r²SCAN+U (U = 1.7 eV on Mn)", "program": "dft", "known_error": "On oxides and halides with a U in our tests, it missed measured formation enthalpies by 0.03 eV per atom and volumes by 1% on average. Its competing phases and elements may have used one too. Put on one zero, their energies agreed within 0.13 meV per atom in nine of ten, but about one magnetic run in fifty ended in another state."}, "notes": ["A learned potential took the relaxation's first steps, and DFT finished it. No distortion of lower symmetry was looked for, except any that an order of spins or orbitals brings, so the crystal may be unstable against one.", "The hull is built from a list of measured and predicted phases of these elements, in the same method. Most of those were relaxed by a learned potential and then loosely by DFT, which in a few left the potential's cell as it was.", "The energies of the metals with a U, and of O₂, F₂ and Cl₂, each have a shift that is fitted to measured formation enthalpies.", "The states at the Fermi level are averaged over about 0.1 eV.", "Our list of phases has no other structure of this formula, so none was compared.", "r²SCAN puts Eu's filled 4f levels too high, which narrows the gap of a compound of divalent Eu or closes it, and its volume can be 5% too small. It also binds trivalent Eu too weakly, by about 0.6 eV for each Eu atom beyond its usual error, in our test against measurement. r²SCAN binds monovalent Cu in oxides too weakly against divalent Cu and the metal, by about 0.1 eV for each Cu atom in our test against measurement. So it makes Cu₂O unstable against CuO and Cu, though the real one is stable.", "r²SCAN+U can choose the wrong magnetic order, or give one to a crystal that really has none."], "caution": "Some of these results are doubtful; see the notes after them.", "values": {"formation_energy_eV_per_atom": -1.781, "energy_above_hull_meV_per_atom": 0, "band_gap_eV": 0.0, "states_at_fermi_level_per_eV_per_atom": 0.35, "unenhanced_sommerfeld_coefficient_mJ_per_K2_per_mol_of_atoms": 0.82, "density_g_per_cm3": 6.52, "volume_Å3_per_atom": 9.6, "magnetic_order": "ferrimagnetic", "kind_of_order_is_decided_in_this_method": false, "net_moment_μB_per_formula_unit": 3.67, "dimensions_of_bonding": 3, "is_polar": false, "nearest_neighbours_Å": {"Mn–O": 1.92, "Cu–O": 1.95, "Eu–O": 2.55}, "neighbours": {"Eu": "12 O at 2.55 Å [EuO₁₂ icosahedron]", "Cu": "8 O (4 at 1.95 and 4 at 2.74 Å) [CuO₄ square, angles 84 to 96°; 4 more O at 3.20 Å]", "Mn": "6 O at 1.92 Å [MnO₆ octahedron]", "O": "2 Mn at 1.92 Å, 2 Cu at 1.95 and 2.74 Å and 1 Eu at 2.55 Å"}, "shortest_distances_of_other_pairs_Å": {"Eu–Mn": 3.15, "Cu–Mn": 3.15, "Eu–Cu": 3.63, "Cu–Cu": 3.63, "Mn–Mn": 3.63}, "lowest_mixture_of_other_formulas": [{"formula": "EuMn2O5", "space_group": "Pbam", "share_of_atoms": 0.4, "formation_energy_eV_per_atom": -2.438, "structure_is_from": "the Materials Project"}, {"formula": "CuO", "space_group": "C2/c", "share_of_atoms": 0.3, "formation_energy_eV_per_atom": -0.845, "structure_is_from": "the Materials Project"}, {"formula": "MnO2", "space_group": "P4_2/mnm", "share_of_atoms": 0.3, "formation_energy_eV_per_atom": -1.836, "structure_is_from": "the Materials Project"}], "energy_above_that_mixture_meV_per_atom": -2}, "structure": {"cell": {"a": 7.27}, "sites": [["Eu", "2a", 0, 0, 0], ["Cu", "6b", 0, 0.5, 0.5], ["Mn", "8c", 0.25, 0.25, 0.25], ["O", "24g", 0, 0.1795, 0.301]], "relaxed_in": "r²SCAN+U (U = 1.7 eV on Mn)", "before_relaxation": {"source": "a calculated one from the Materials Project", "space_group": "Im-3", "cell": {"a": 7.442}, "sites": [["Eu", "2a", 0, 0, 0], ["Cu", "6b", 0, 0.5, 0.5], ["Mn", "8c", 0.25, 0.25, 0.25], ["O", "24g", 0, 0.1707, 0.3078]]}}, "notes_on_the_results": {"notes": ["The formation energy is relative to distorted bcc Eu (antiferromagnetic in r²SCAN), fcc Cu, Mn's fitted energy and O₂'s fitted energy.", "The relaxed crystal is itself among the listed phases, one from the Materials Project, and the Materials Project or the COD lists a sample in its space group.", "Its Eu has a moment of about 6 μB, which marks it as trivalent, or nearly so. The real trivalent ion has no moment in its ground state, since its orbital moment, which is left out here, cancels its spin. r²SCAN+U also puts its one empty majority-spin 4f level at or just above the Fermi level, which closes any real gap or makes it far too narrow.", "The magnetic order is undecided, since the states that were compared may fill their orbitals differently.", "A distortion to a lower symmetry shifts atoms by up to 0.01 Å, which is averaged out in the structure that is given.", "Occupations of the d shells' natural orbitals, out of 1 for each spin, with U = 1.7 eV on Mn: Mn, majority 0.99 × 3, 0.56, 0.55 and minority 0.27 × 2, 0.13, 0.11 × 2.", "The electrons with a U may settle in several states, and this is the lowest that a search found in this cell.", "The crystal comes out as a metal with its U, which suits insulators: a U favours moments, and an order of charges or orbitals that would open a gap can be missed."]}, "run_times": {"relaxation_and_ground_state": ["r²SCAN+U single point, 12 runs (20 atoms, spin-polarised): from 13 s (3×3×3 k-mesh, light settings) to 34 s (4×4×4 k-mesh) on 4 vCPUs (AMD EPYC), summing to 5.0 min.", "r²SCAN+U single point, 36 runs (spin-polarised): from 9 s (20 atoms, 5×5×5 k-mesh, light settings) to 2.6 min (40 atoms, 256 k-points) on 16 vCPUs, summing to 21 min.", "r²SCAN+U search for the lowest filling of the orbitals, 2 runs (20 atoms, 3×3×3 k-mesh, spin-polarised, light settings): 30 s to 2.8 min each on 4 vCPUs (AMD EPYC).", "r²SCAN+U relaxation, 3 runs (20 atoms, 6×6×6 k-mesh, spin-polarised): from 63 s (5 steps) to 1.8 min (6 steps) on 16 vCPUs (AMD EPYC), summing to 4.5 min.", "r²SCAN+U single point, 6 runs (20 atoms, spin-polarised, light settings): from 30 s (5×5×5 k-mesh) to 59 s (6×6×6 k-mesh) on 4 vCPUs (AMD EPYC), summing to 4.5 min.", "r²SCAN+U single point, 10 runs (spin-polarised): from 21 s (20 atoms, 5×5×5 k-mesh, light settings) to 76 s (20 atoms, 6×6×6 k-mesh, light settings) on 16 vCPUs (AMD EPYC), summing to 7.2 min.", "r²SCAN+U relaxation, 12 runs (spin-polarised): from 33 s (20 atoms, 6×6×6 k-mesh, 6 steps) to 6.0 min (40 atoms, 256 k-points, 8 steps) on 16 vCPUs (AMD EPYC), summing to 21 min.", "r²SCAN+U single point with band energies, 3 runs (20 atoms, 8×8×8 k-mesh, spin-polarised): from 29 s (bands at 19 k-points) to 68 s (bands at 250 k-points) on 16 vCPUs (AMD EPYC), summing to 2.2 min.", "Together these used 16 vCPU-hours."]}}